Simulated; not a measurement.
{"formula": "Sc2HfB6", "space_group": "P6/mmm", "property": "plasma frequency and Fermi velocity", "method": {"name": "r²SCAN", "program": "The DFT code and BoltzTraP2 26.3.1", "known_error": "In our tests on 28 metals, its plasma frequencies missed the measured ones by 13% in the median and were mostly too high, most of all in the magnets Fe and FeSn, at 1.7 and 2.6 times the measured."}, "notes": ["BoltzTraP2 interpolated the bands from 462 irreducible k-points. The sums over the Fermi surface are at 300 K, without spin–orbit coupling. The plasma frequency is Drude's, unscreened. All electrons are taken to have one mean free path λ, which isn't calculated. Correlations that make electrons heavier are left out."], "values": {"plasma_frequency_eV": 5.05, "rms_fermi_velocity_1e5_m_per_s": 6.38, "resistivity_times_mean_free_path_1e-16_ohm_m2": 12.7, "lowest_plasma_frequency_eV": 4.35, "highest_plasma_frequency_eV": 5.36, "resistivity_times_mean_free_path_along_best_axis_1e-16_ohm_m2": 11.1, "resistivity_times_mean_free_path_along_worst_axis_1e-16_ohm_m2": 18.1}, "structure": {"cell": {"a": 5.44, "c": 3.502}, "sites": [["Sc", "2c", "1/3", "2/3", 0], ["Hf", "1a", 0, 0, 0], ["B", "6k", 0.3326, 0, 0.5]], "relaxed_in": "r²SCAN", "starting_structure": "a calculated one from the Alexandria database"}, "ground_state": {"method": "r²SCAN", "program": "dft", "energy_above_hull_meV_per_atom": 0, "magnetic_order": "none"}, "notes_on_the_results": {"notes": ["The plasma frequency is 5.36 eV in the ab plane and 4.35 along c, with a root mean square of 5.05. On their own k-mesh, these sums have 0.24 states per eV and atom at the Fermi level.", "The resistivity times λ is 11.1 × 10⁻¹⁶ Ω m² in the ab plane and 18.1 along c, with a harmonic mean of 12.7."]}, "run_times": {"this_property": ["r²SCAN single point with band energies, 2 runs (9 atoms, 539 k-points): 9 s (bands at 190 k-points) and 11 s (bands at 84 k-points) on 4 vCPUs (AMD EPYC).", "r²SCAN single point with band energies, 3 runs (9 atoms, 539 k-points): from 6 s (bands at 320 k-points) to 7 s (bands at 462 k-points) on 16 vCPUs (AMD EPYC), summing to 19 s.", "BoltzTraP2, band interpolation and Boltzmann transport, 3 runs (9 atoms, 3 bands): from 9 s (84 irreducible k-points) to 13 s (462 irreducible k-points) on 4 vCPUs (AMD EPYC), summing to 31 s.", "Together these used 8.5 vCPU-minutes."]}}